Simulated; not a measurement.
{"formula": "RbMoCl6", "space_group": "C2/c", "property": "magnetic ordering temperature, exchange couplings and magnons", "method": {"name": "r²SCAN+U+rVV10 (U = 2.7 eV on Mo) fit to collinear orders' energies, with a classical Monte Carlo", "program": "The DFT code and UppASD 6.0.2", "known_error": "On oxides and fluorides with a U it was mostly too low, and came within a quarter of the measured ordering temperature for 7 of 9 in our first test but only 1 of 11 in a second, where it gave 0.1 to 2 times the measured one, and it was far too high for a ferromagnetic iodide."}, "notes": ["These values belong to the calculated collinear order, which may well not be the real one, and another order would have others.", "The couplings are from the energies of collinear orders, with the relaxed crystal held. 14 runs were made, in cells of up to 32 atoms. The k-meshes have 24 to 50 points.", "The Curie–Weiss temperature is much rougher than an ordering temperature, and can have the wrong sign where couplings compete.", "A coupling's neighbours are the number of such pairs that an atom of its first site has, on average.", "With the same couplings, quantum spins S would have mean-field and Curie–Weiss temperatures (S + 1)/S times as large as these classical ones.", "With a U the couplings and magnons may still be too strong. Classical spins order too low, which can hide that in the temperature.", "The remaining notes are on the crystal's structure and ground state.", "r²SCAN+U+rVV10 can choose the wrong magnetic order, or give one to a crystal that really has none."], "caution": "Some of these results are doubtful; see the notes after them.", "structure": {"cell": {"a": 11.625, "b": 6.134, "c": 11.91, "beta": 101.48}, "sites": [["Rb", "4e", 0, 0.095, 0.25], ["Mo", "4c", 0.25, 0.25, 0], ["Cl", "8f", 0.0776, 0.4015, 0.8965], ["Cl", "8f", 0.1467, 0.0631, 0.5347], ["Cl", "8f", 0.213, 0.4109, 0.1686]], "relaxed_in": "r²SCAN+U+rVV10 (U = 2.7 eV on Mo)", "starting_structure": "a guess, made by putting other elements into another crystal's structure, and relaxing or resizing it with learned potentials"}, "values": {"curie_temperature_K": null, "mean_field_temperature_K": 4.2, "curie_weiss_temperature_K": 4.2, "model_keeps_the_order": true, "magnon_bandwidth_meV": 5.7, "spin_wave_stiffness_meV_Å2": 4.6, "exchange_stiffness_pJ_per_m": 0.01, "mean_spins_with_what_they_induce_μB": {"Mo": 1.0}, "chief_couplings": [{"pair": "Mo–Mo", "distance_Å": 6.13, "neighbours": 2, "J_meV": 0.44}, {"pair": "Mo–Mo", "distance_Å": 6.57, "neighbours": 2, "J_meV": 0.26}, {"pair": "Mo–Mo", "distance_Å": 6.57, "neighbours": 2, "J_meV": -0.18}, {"pair": "Mo–Mo", "distance_Å": 7.45, "neighbours": 2, "J_meV": 0.04}, {"pair": "Mo–Mo", "distance_Å": 9.11, "neighbours": 2, "J_meV": -0.01}]}, "ground_state": {"method": "r²SCAN+U+rVV10", "program": "dft", "energy_above_hull_meV_per_atom": 2, "magnetic_order": "ferromagnetic", "kind_of_order_is_decided_in_this_method": false}, "notes_on_the_results": {"notes": ["They are fitted to E = −Σ J e·e over pairs of unit vectors, so a positive J favours parallel spins. There are 6 couplings, out to 9.1 Å, which take in those of longer bonds. Of the couplings, 1 is too small to tell from none, and taken as none. The fit misses the energies by 0.00 meV per spin, where those energies span 1.0 meV per spin.", "All of one atom's couplings add up to: Mo +1.10 meV.", "In the model this order is stable against every small turn, so no spiral, canting or other order lies lower.", "In a classical Monte Carlo (UppASD) it orders at 1.8 K, against 4.2 K in mean field. In two directions or three the order has next to no stiffness against a slow twist, since its couplings are weak there, or cancel. The Monte Carlo's figure then rests on what little holds the order together, and on the shape of the sample that was simulated, so it isn't given as a value. Whether and where the real crystal orders would also depend on quantum fluctuations and on the anisotropy, which is left out.", "The magnons are from linear spin-wave theory without anisotropy. Their stiffness is the geometric mean of three principal values that run from 0.37 to 34 meV Å².", "The remaining notes are on the crystal's structure and ground state.", "The magnetic order is undecided, since the lowest states are too close to rank with confidence.", "The gap depends on the order: in r²SCAN+U+rVV10 and on the same k-points, another state, with opposed spins and no net moment, has a gap that is 0.12 eV wider.", "The gap in r²SCAN+U+rVV10 may be too narrow, but a U on Mo or W can also open a gap in a crystal that is really a metal."]}, "run_times": {"this_property": ["r²SCAN+U+rVV10 single point, 14 runs (spin-polarised): from 20 s (16 atoms, 50 k-points) to 63 s (32 atoms, 30 k-points) on 16 vCPUs (Intel Xeon), summing to 10 min.", "UppASD, classical Heisenberg Monte Carlo temperature scan with the model's ground state and spin waves (2 spins and 10 couplings per cell, supercells of some thousands of spins): 16 s on 16 vCPUs (AMD EPYC).", "Together these used 2.8 vCPU-hours."]}}